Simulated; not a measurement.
{"formula": "RbNa2Tl3Cl6", "space_group": "C2/m", "property": "refractive index and optical absorption", "method": {"name": "r²SCAN+rVV10 by independent particles, moved to HSE06's gap, without excitons, local fields, phonons or spin–orbit coupling", "program": "dft", "known_error": "In our tests on 54 crystals with direct gaps over 1.2 eV, it missed the refractive index measured below the gap by 3% on average, while Abbe numbers were about a quarter too high, and absorption near the edge was often only half the measured."}, "notes": ["If p, d or f levels of Tl form a band edge, spin–orbit coupling mixes them, which can shrink the spread between polarisations.", "The onsets share the error of HSE06's gap. In our tests on ten halides of Tl or Pb, HSE06 without spin–orbit coupling missed the measured gap by 0.3 eV on average, either way.", "In our tests on five halides of Tl or Pb, HSE06's gap with the coupling was 0.4 to 1.0 eV narrower than the measured one.", "Coordinates of k are in the reciprocal axes of the conventional cell.", "The remaining notes are on the crystal's structure and ground state.", "Without spin–orbit coupling, the gap in r²SCAN+rVV10 of a halide of Tl or Pb is typically about 10% too narrow.", "With spin–orbit coupling a gap in r²SCAN+rVV10 is usually too narrow, so it needn't be nearer the real one than the gap without."], "caution": "Some of these results are doubtful; see the notes after them.", "values": {"refractive_index_at_long_wavelengths": 1.85, "electronic_permittivity": 3.44, "refractive_index_at_589_nm": 1.9, "refractive_index_at_589_nm_by_polarisation": {"at 48° from a": 1.89, "along b": 1.9, "at 34° from c": 1.92}, "birefringence_at_long_wavelengths": 0.027, "birefringence_at_589_nm": 0.03, "abbe_number": 24, "onset_of_direct_absorption_at_1_per_μm_eV": 4.42, "onset_above_band_gap_eV": 0.23, "onset_of_direct_absorption_at_10_per_μm_eV": 4.94, "direct_absorption_at_589_nm_per_μm": 0, "efficiency_of_an_ideal_solar_cell_0.5_μm_thick_by_direct_absorption_percent": 0.0}, "structure": {"cell": {"a": 19.004, "b": 4.285, "c": 8.789, "beta": 104.22}, "sites": [["Rb", "2a", 0, 0, 0], ["Na", "4i", 0.3256, 0, 0.6586], ["Tl", "2c", 0, 0, 0.5], ["Tl", "4i", 0.3376, 0, 0.1777], ["Cl", "4i", 0.1771, 0, 0.1145], ["Cl", "4i", 0.1762, 0, 0.567], ["Cl", "4i", 0.4743, 0, 0.733]], "relaxed_in": "r²SCAN+rVV10", "starting_structure": "a calculated one from the Alexandria database"}, "ground_state": {"method": "r²SCAN+rVV10", "program": "dft", "energy_above_hull_meV_per_atom": 44, "magnetic_order": "none"}, "notes_on_the_results": {"notes": ["Every transition is moved up by 0.58 eV, which makes the least direct gap 4.41 eV, as in HSE06. The band gap in HSE06 is 4.19 eV, and without phonons nothing is absorbed between the two.", "The transition across r²SCAN+rVV10's least direct gap, at the zone-boundary point k = (1, 0, −0.5), is allowed: its Kane energy 2|p|²/m is 1.33 eV, as a mean over polarisations.", "Some polarisation reaches 1 per μm at 4.41 eV, and at 4.73 eV all of them do, a spread of 0.32 eV. The first polarisation lies at 49° from c and the last along b, 90° apart.", "Up to 11 eV, the mean ε₂, smoothed by 0.1 eV, has peaks of 6.2 at 6.6 eV and 3.4 at 8.6 eV.", "Spin–orbit coupling, which is left out, narrows the least direct gap by 0.21 eV, and may move the onsets by as much."]}, "run_times": {"this_property": ["HSE06 single point with band energies (12 atoms, 25 k-points, bands at 8 k-points): 18 s on 16 vCPUs (Intel Xeon).", "r²SCAN+rVV10 single point with independent-particle optics (12 atoms, 60 k-points, 30-point k-mesh for the optics, 116 bands, k·p interpolation between the k-points): 88 s on 4 vCPUs (Intel Xeon).", "r²SCAN+rVV10 single point with independent-particle optics (12 atoms, 60 k-points, 1 k-point for the optics, 31 empty bands): 45 s on 4 vCPUs (Intel Xeon).", "Together these used 14 vCPU-minutes."]}}